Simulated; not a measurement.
{"step": "SiH3N(CH3)2* → SiH2N(CH3)2* + H*", "face": "NiSi(111)", "about": "Part of a network of reactions for the thermal atomic layer deposition of NiSi on itself. The slab was cut from the crystal at rev-vdW-DF2's lattice (a = 5.156, b = 3.364, c = 5.600 Å), and is 8.2 Å thick, with its lowest 57% of atoms held and Ni and Si outermost. In rev-vdW-DF2 it had the lowest surface energy, by only 1 to 3%, of 39 endings of 9 low-index faces that aren't polar, each in its smallest cell, at chemical potentials midway between those of the film's equilibria with its two neighbouring solids. In rev-vdW-DF2's tests of this slab with Cl, CO and an adatom, a finer k-mesh than the energies' moved an energy of adsorption by up to 0.01 eV (0.8%), a wider cell (where the site was the same) by 0.009 eV (0.7%), and more held layers by 0.03 eV (2.3%), where the percentages are of those energies' mean size.", "method": "Plane-wave PAW DFT in our DFT code. rev-vdW-DF2 made the structures and vibrations, from starts that learned potentials proposed, and r²SCAN+rVV10, optB88-vdW and RPBE are single points on those structures. optB88-vdW is close kin to rev-vdW-DF2, so their agreement shows little, and RPBE has no dispersion, so it binds large fragments too weakly. A star marks what is adsorbed. Each fragment is alone in its cell on a clean face, where a film that grows is crowded and rough. Energies are electronic, with no zero-point energy unless they say so. The slab is Ni42Si48, with its lowest 51 atoms held, in a cell of 1.16 nm² by 25 Å, with a dipole correction. Its k-mesh is 2×2 shifted for structures and 3×3 shifted for energies, which are extrapolated from a Gaussian smearing of 0.2 eV. Each energy had a search for lower electronic states. rev-vdW-DF2's also tested for a magnet, and the other methods have spin only where it found one. Wavenumbers are with the slab held still, so by the reduced mass the stretch of a bond to one of its atoms is too low, by up to about half where that atom is much the lighter. Reactants and products are each at their lowest found, and apart, from runs that aren't among those timed here. For a metal complex that any cycle doses, a whole silane, H2, O2, O3 and N2O, that is only among the forms in which it lands from the gas. Free molecules and solids were relaxed in rev-vdW-DF2 too, in cells and meshes of their own, and each method has one cutoff for them and the slab. Atoms count as bonded within 1.22 times the sum of their covalent radii plus 0.1 Å, and hollows of different stacking aren't told apart.", "search": "The learned potential PET-MAD began 18 scans and 40 guesses with the bonds half made, and refined the lowest, which it also tried at 24 other places. Another learned potential climbed from 32 copies of the lowest tops. DFT tried 1 of the lowest paths, and a lower one may exist. Moves between sites and conformers are taken to be faster than the step. One calculator jumped between all these structures, which is the likely cause of any warning on its trajectory's energy.", "known_errors": ["Against 15 barriers of small molecules on Ru, Rh, Ir and NiAl, derived from measurements (three are those of functionals that match molecular beams, one of them RPBE), the mean absolute error was 0.41 eV (46% of the mean size) in rev-vdW-DF2, 0.50 (55%) in r²SCAN+rVV10, 0.35 (39%) in optB88-vdW and 0.16 (18%) in RPBE. On average rev-vdW-DF2 put the 7 from the gas 0.56 eV (77%) too low, the 5 splittings on the surface 0.29 eV (31%) too low and the 3 recombinations 0.28 eV (22%) too high. In rev-vdW-DF2, 29 differences between them of over 0.2 eV (0.87 on average) were 58% off, and 86% had the right sign. So rev-vdW-DF2 missed our pass mark (0.2 eV and 25%, with differences under 50% off and 85% right in sign). RPBE met it. Trends between faces are barely tested. No measured case had a halogen, a precursor or a large ligand, or was on Mo or a silicide.", "A random 162 steps were searched again on PET-MAD alone, about three times as hard and from another seed. In rev-vdW-DF2 its top was over 0.1 eV lower (about 14% of a typical barrier) in 24, and that much higher in 11. Only 10 of the lower ones were converged saddles that lead to the products, and those were at most 0.5 eV lower.", "As a test of the program alone, VASP made r²SCAN+rVV10 single points on the same structures for 1099 steps of smaller fragments without spin. Its barriers differed from our DFT code's by a mean 0.004 eV (0.6% of their mean size), and by at most 0.03."], "outcome": "The top is a saddle that was converged on DFT's forces, with a negative curvature along its mode. DFT relaxations from its two sides gave the structures before and after it. Those could stop at 0.05 eV/Å, so either may be a shelf and no true minimum. The saddle's mode hardly changes the reacting Si–H distance, so it's mainly another motion, such as a turn, a slide or an approach to the slab.", "top_above_the_reactants_eV": {"rev-vdW-DF2": 0.08, "r²SCAN+rVV10": 0.06, "optB88-vdW": 0.13, "RPBE": 0.12, "range": "0.07 eV, of values near zero (0.07 eV without RPBE)"}, "top_above_the_free_molecule_eV": {"rev-vdW-DF2": -1.13, "r²SCAN+rVV10": -1.33, "optB88-vdW": -1.11, "RPBE": 0.03, "range": "1.36 eV, 151% of their mean size (0.22 eV without RPBE)", "signs": "too near zero to tell"}, "reaction_energy_eV": {"rev-vdW-DF2": -1.13, "r²SCAN+rVV10": -1.3, "optB88-vdW": -1.07, "RPBE": -1.14, "range": "0.23 eV, 20% of their mean size (0.23 eV without RPBE)", "signs": "agree"}, "rates": {"about": "By transition-state theory, at kT/h over the highest in free energy of the top and the two sides, with no tunnelling, diffusion or count of equivalent paths. Where two fragments meet, a constant is per site, and is to be multiplied by both coverages. The adsorbate's atoms vibrate harmonically on a rigid slab, with imaginary modes and those under 50 cm⁻¹ raised to that, which understates the entropy of what is loosely bound.", "°C": [200, 300, 400], "forward": {"rev-vdW-DF2_zero_point_change_to_the_top_eV": -0.02, "rev-vdW-DF2_prefactor_over_the_top_at_300_°C_per_s": "1.3e+12", "log10_rate_constant_per_s": {"rev-vdW-DF2": [11.5, 11.6, 11.7], "r²SCAN+rVV10": [11.7, 11.8, 11.8], "optB88-vdW": [11.0, 11.2, 11.3], "RPBE": [11.1, 11.3, 11.4], "range": [0.7, 0.6, 0.5], "range_without_RPBE": [0.7, 0.6, 0.5]}}, "backward": {"rev-vdW-DF2_zero_point_change_to_the_top_eV": 0.0, "rev-vdW-DF2_prefactor_over_the_top_at_300_°C_per_s": "3.0e+12", "log10_rate_constant_per_s": {"rev-vdW-DF2": [-0.5, 1.8, 3.4], "r²SCAN+rVV10": [-2.1, 0.4, 2.2], "optB88-vdW": [-0.3, 1.9, 3.5], "RPBE": [-1.0, 1.4, 3.0], "range": [1.8, 1.5, 1.3], "range_without_RPBE": [1.8, 1.5, 1.3]}}, "from_the_gas": {"about": "Of an ideal gas that is trapped at every collision, and then either leaves or takes this step, on 15 sites a nm².", "collisions_per_site_and_s_at_10_Pa": [9300.0, 8500.0, 7800.0], "log10_chance_per_collision": {"rev-vdW-DF2": [0.0, 0.0, 0.0], "r²SCAN+rVV10": [0.0, 0.0, 0.0], "optB88-vdW": [0.0, 0.0, 0.0], "RPBE": [-7.1, -6.8, -6.6], "range": [7.1, 6.8, 6.6], "range_without_RPBE": [0.0, 0.0, 0.0]}}}, "in_rev-vdW-DF2": {"apart": {"SiH3N(CH3)2*": "N to 1 Si", "SiH2N(CH3)2*": "N to 1 Si; Si to 1 Ni and 1 Si", "H*": "H to 1 Si"}, "along_the_path": {"before": {"eV_against_the_top_on_the_structures_mesh": -0.05, "parting_Si10–H12_Å": 1.48, "bonded": "N to 1 Si"}, "top": {"eV_against_the_top_on_the_structures_mesh": 0.0, "parting_Si10–H12_Å": 1.51, "bonded": "N to 1 Si"}, "after": {"eV_against_the_top_on_the_structures_mesh": -0.28, "parting_Si10–H12_Å": 2.32, "bonded": "N to 1 Si; Si to 1 Ni and 1 Si; H to 1 Ni and 1 Si"}}, "at_the_top": {"bonds_to_the_slab_Å": {"N5–Si(s)": [2.0]}, "own_bonds_Å": {"C1–N5": 1.49, "N5–C6": 1.5, "N5–Si10": 1.84, "Si10–H11": 1.5, "Si10–H12": 1.51, "Si10–H13": 1.48}, "bader_charge_e": -0.07, "bader_charges_e": {"C1": 0.26, "N5": -1.52, "C6": 0.25, "Si10": 2.65}, "work_function_eV": {"clean": 4.92, "with_it": 3.69}, "largest_move_of_a_slab_atom_Å": 0.12, "wavenumbers_cm-1": "36 77 93 133 206 229 264 276 294 330 346 434 572 599 666 791 858 872 923 991 1080 1093 1154 1202 1382 1409 1417 1427 1439 1446 1941 2100 2197 2919 2922 2994 3003 3009 3026", "structure_Å": "C1 0.00 0.00 2.59; H2 -0.70 0.80 2.31; H3 1.00 0.25 2.20; H4 0.02 -0.10 3.69; N5 -0.47 -1.28 1.98; C6 -1.86 -1.56 2.46; H7 -1.88 -1.53 3.56; H8 -2.53 -0.79 2.06; H9 -2.19 -2.54 2.11; Si10 0.64 -2.66 2.51; H11 0.29 -2.80 3.96; H12 0.22 -3.90 1.75; H13 2.05 -2.22 2.34; Si(s) -0.30 -1.34 -0.01"}}, "notes": ["SiH3N(CH3)2* is taken as it lands from the gas, with no full bond from its Si to the slab. A form with one may be much lower, and may be the one in which it lands on another face."], "doubts": ["Some of these results are doubtful; see the notes after them."], "notes_on_the_results": {"doubts": ["On a rigid slab the saddle has no imaginary mode, so its lowest one is left out of the rates.", "On PET-MAD the molecule broke as it landed in 13 of 112 tries, so it probably also has a faster way to split than this one."]}, "run_times": ["a search for a fragment's poses with the learned potential PET-MAD (103 atoms): 1,214 s on 16 vCPUs (AMD EPYC).", "a search for a step's saddles with the learned potential PET-MAD (103 atoms): 1,332 s on 16 vCPUs (AMD EPYC).", "rev-vdW-DF2 search for a saddle and its ends in our DFT code, with the learned potential PET-MAD choosing the steps (103 atoms): 496 s on 16 vCPUs (AMD EPYC).", "rev-vdW-DF2 relaxation of a slab in our DFT code (90 atoms): 40 s on 16 vCPUs (AMD EPYC).", "rev-vdW-DF2 single point on a slab in our DFT code, with a search for lower electronic states, 3 runs (90 to 103 atoms): 27 to 468 s each on 16 vCPUs (AMD EPYC).", "r²SCAN+rVV10 single point on a slab in our DFT code, with a search for lower electronic states, 2 runs (90 to 103 atoms): 126 to 179 s each on 16 vCPUs (AMD EPYC).", "optB88-vdW single point on a slab in our DFT code, with a search for lower electronic states, 2 runs (90 to 103 atoms): 44 to 86 s each on 16 vCPUs (AMD EPYC).", "RPBE single point on a slab in our DFT code, with a search for lower electronic states, 2 runs (90 to 103 atoms): 29 to 60 s each on 16 vCPUs (AMD EPYC).", "searches for saddles and their ends with a learned potential, and not DFT (103 atoms): 18 s on one shared H100.", "rev-vdW-DF2 force constants of an adsorbate by finite differences in our DFT code, 3 runs (103 atoms): 454 to 633 s each on 16 vCPUs (AMD EPYC)."]}